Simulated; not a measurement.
{"material": "amorphous SiO₂/largely crystalline HfO₂ with an oxide layer of 75% In and 25% Ti", "family": "dipole layers between amorphous silica and largely crystalline hafnia", "design": {"dopant": "In", "codopant": "Ti", "share": 25}, "added_cations_1e14_per_cm2": {"In": 5.44, "Ti": 1.81}, "method": "Learned potentials made this structure. NEP89 quenched the two films, and PET-MAD relaxed them, and then, with every mass set to 25 u, melted the middle of the stack at 5000 K, held it at 3200 K for 4.5 ps, cooled it to 1400 K in 9 ps and then to 100 K, and relaxed it. r²SCAN at 500 eV (PAW, Γ point, dipole correction) then relaxed it for up to 12 steps, towards 0.12 eV/Å. Atoms tagged 0 stayed where the potentials put them, and those tagged 2 moved as one body. The undoped stacks' and crystalline oxides' values were calculated beforehand in the DFT code, with the same PAW files. A threshold shift is the vacuum step of a blank, which is the same stack with a layer of HfO₂, less this stack's.", "check_against_measurements": "This method missed its check: for six elements, differences between mean shifts were 0.32 V off, where 0.25 was allowed and predicting no change gives 0.44. That supports a large change's direction, and not its size. The other quantities are unchecked. No measured shift was compared for In. Measured with Ti alone, in other stacks: about +0.25 V for 1 nm of its oxide (Maeng et al., Applied Physics Letters 96, 082905, 2010).", "limits": "There is no silicon channel, gate metal or fixed charge, and the layer was put at the interface by hand. The potentials have no explicit long-range electrostatics. PET-MAD's energies favour large dipoles more than r²SCAN's do, so it probably exaggerates differences between layers. The slab's free faces can set its gap. The melt's height is fixed by an assumed volume for each oxide, which the added thickness mostly repeats.", "note": "This is one small glass. Its step scatters from glass to glass by 0.6 to 1.2 V, depending on the layer, so only the mean of many is a prediction. A state's shares are as the DFT code divides it among the atoms, and another division would give other shares.", "zero_of_the_shifts": "The blank only adds HfO₂ to HfO₂, which should shift nothing, yet its vacuum step lies 0.26 ± 0.05 V from that of the stack with no layer, for an unknown cause. So the zero of these shifts is unsure by about that much, and those from the blank were mostly more negative than the measured ones. This layer's mean shift is negative from the blank and positive from the stack with no layer, so the calculation doesn't show which way it moves a threshold.", "threshold_shift_of_all_cells_V": {"mean": -0.043, "standard_error": 0.065, "cells": 127, "mean_from_the_stack_with_no_layer": 0.22}, "r2SCAN": {"vacuum_step_hafnia_less_silica_eV": -2.936, "slab_gap_eV": 3.011, "highest_filled_state_shares": {"O": 0.95, "Si": 0.01, "Hf": 0.02, "In": 0.02, "Ti": 0.01}, "lowest_empty_state_shares": {"O": 0.26, "Si": 0.0, "Hf": 0.06, "In": 0.05, "Ti": 0.62}, "threshold_shift_V": 1.64, "largest_force_left_eV_per_angstrom": 0.112, "dopants": {"In": {"effective_coordination_number": 4.63, "oxygen_bond_angstrom": 2.112, "share_of_its_oxygens_on_Si": 0.29, "share_of_its_oxygens_on_Hf": 0.71}, "Ti": {"effective_coordination_number": 5.16, "oxygen_bond_angstrom": 1.907, "share_of_its_oxygens_on_Si": 0.11, "share_of_its_oxygens_on_Hf": 0.78}}, "Si_O_Si_bridges": 42, "oxygens_on_one_Si": 12, "O_O_bonds": 0}, "structure_from_the_learned_potentials": {"cell_angstrom": [10.5, 10.5, 29.0], "elements": "O O Si O O O O Si O O O Si O O O Si O Si Si O O O O O O O Si O Si Si O O O Si O O Si O Si O Si O O O O Si O O Si O Si O O O O Si O O Si O O Si Si O O Si Si O Si Si O O O O Hf O O O O O O O O O Hf Hf O Hf Hf O O Hf O Hf O O O Hf O Hf Hf O O O O O O Hf Hf O O O Hf Hf O O Hf O Hf O O Hf O O O Hf O O O O Hf Hf O Hf O O O Hf O O O O Hf Hf O O O In O O O Ti O In In O In Ti In O O O O O In", "tags": "100010011000011001001011001001101010111110011001111100111000010011110011221211122212221211122112112121212221221112121211222212211112221121112121111111111111111111111", "positions_angstrom": [[6.428, 8.948, 9.87], [10.329, 9.98, 5.452], [3.38, 1.358, 6.155], [6.757, 5.049, 8.349], [0.799, 9.44, 9.918], [6.169, 8.656, 5.651], [4.841, 9.188, 7.834], [4.688, 6.726, 11.192], [3.025, 3.769, 13.652], [3.032, 5.545, 5.226], [8.821, 7.913, 5.528], [7.364, 7.682, 6.195], [7.902, 3.769, 6.38], [8.305, 7.268, 10.378], [3.68, 2.078, 10.66], [0.332, 0.782, 6.27], [10.494, 8.426, 7.56], [3.382, 2.533, 9.112], [10.331, 9.633, 8.649], [9.469, 2.91, 8.376], [10.113, 3.226, 10.96], [4.723, 3.605, 8.976], [5.609, 5.656, 10.458], [4.362, 10.238, 10.368], [10.488, 4.592, 6.672], [1.016, 7.548, 5.261], [0.209, 3.293, 9.481], [3.54, 8.05, 5.889], [9.413, 3.357, 6.815], [4.229, 4.73, 13.205], [4.375, 8.144, 14.505], [0.295, 0.471, 7.873], [1.704, 2.602, 9.267], [10.304, 8.426, 5.93], [3.666, 5.791, 12.084], [1.853, 0.997, 5.834], [0.731, 9.009, 11.492], [4.775, 5.657, 14.479], [4.456, 0.907, 11.475], [8.076, 2.993, 12.663], [8.607, 1.388, 16.404], [9.912, 2.078, 5.948], [6.963, 6.157, 5.891], [6.878, 3.407, 10.446], [0.696, 4.824, 9.116], [3.625, 4.202, 5.993], [1.872, 6.428, 7.392], [2.25, 8.898, 12.033], [7.787, 8.359, 9.298], [4.098, 7.685, 10.008], [5.969, 4.402, 9.575], [9.799, 2.55, 16.492], [3.558, 1.579, 7.762], [3.666, 2.724, 5.303], [5.954, 1.427, 11.891], [4.879, 9.015, 9.466], [3.752, 0.526, 12.914], [4.324, 0.111, 5.688], [2.386, 6.914, 5.908], [5.187, 4.408, 6.36], [7.48, 7.823, 7.794], [9.042, 6.999, 11.819], [4.714, 9.126, 6.232], [2.556, 3.998, 7.216], [0.05, 7.527, 11.621], [9.457, 3.831, 12.35], [6.621, 2.913, 11.969], [10.362, 10.057, 12.37], [6.7, 4.818, 6.737], [1.29, 4.928, 7.628], [8.342, 7.834, 13.114], [8.805, 9.618, 9.158], [6.381, 5.762, 23.709], [1.131, 8.516, 21.949], [2.64, 3.361, 18.217], [1.122, 5.788, 21.757], [1.152, 4.779, 18.061], [4.35, 6.877, 17.544], [4.571, 9.6, 18.073], [4.635, 8.518, 21.937], [4.633, 0.542, 21.752], [6.381, 0.511, 23.705], [6.153, 7.043, 19.58], [2.878, 5.763, 23.703], [9.883, 9.636, 22.246], [8.129, 1.798, 23.342], [2.837, 4.546, 20.068], [8.13, 7.047, 23.339], [1.318, 0.643, 19.656], [8.688, 0.24, 17.738], [8.671, 0.505, 15.085], [4.631, 1.8, 23.336], [4.629, 3.266, 21.946], [4.688, 0.356, 19.649], [8.023, 5.022, 17.944], [9.88, 8.2, 23.774], [4.645, 4.146, 18.137], [7.996, 0.724, 19.629], [6.378, 8.203, 23.761], [4.579, 5.742, 19.539], [4.63, 7.052, 23.33], [9.89, 7.35, 19.837], [6.378, 2.953, 23.77], [0.868, 2.384, 18.976], [1.126, 3.263, 21.946], [9.878, 5.758, 23.709], [8.137, 8.512, 21.948], [9.907, 8.791, 18.248], [9.876, 4.382, 22.239], [9.877, 2.951, 23.766], [6.41, 4.596, 20.079], [3.204, 1.621, 19.12], [8.088, 6.207, 19.682], [2.877, 4.384, 22.239], [9.852, 10.174, 20.003], [2.884, 8.202, 23.76], [2.804, 8.506, 18.238], [9.884, 0.51, 23.718], [6.616, 3.391, 18.275], [2.901, 7.074, 19.68], [2.878, 2.952, 23.766], [2.884, 9.635, 22.235], [8.136, 0.537, 21.761], [4.632, 5.787, 21.753], [0.974, 7.41, 17.945], [1.129, 1.799, 23.338], [2.885, 0.511, 23.703], [6.061, 1.708, 19.225], [1.964, 0.244, 14.881], [6.502, 9.85, 20.074], [2.743, 9.241, 13.89], [6.381, 4.384, 22.24], [8.127, 3.259, 21.946], [1.128, 7.049, 23.338], [9.83, 4.819, 20.091], [8.137, 7.716, 18.168], [8.128, 5.787, 21.757], [1.047, 6.061, 19.629], [2.885, 9.771, 20.119], [8.335, 2.611, 19.268], [1.126, 0.54, 21.757], [1.224, 9.902, 18.117], [6.387, 9.635, 22.235], [6.429, 7.198, 14.001], [9.775, 8.39, 16.208], [2.316, 2.978, 16.259], [9.06, 5.405, 12.098], [8.325, 6.465, 16.236], [2.603, 8.297, 16.206], [6.717, 7.953, 15.887], [7.417, 5.658, 14.621], [3.815, 6.793, 15.699], [2.251, 5.901, 15.496], [6.127, 8.268, 17.831], [2.825, 1.922, 14.332], [7.24, 2.249, 16.743], [9.607, 9.452, 14.156], [0.914, 7.304, 15.854], [9.841, 3.635, 18.284], [5.632, 7.51, 12.214], [5.519, 3.868, 12.715], [0.946, 8.186, 14.274], [0.02, 3.61, 13.526], [10.246, 5.784, 15.885], [0.764, 4.072, 15.323]]}, "structure_after_r2SCAN": {"cell_angstrom": [10.5, 10.5, 29.0], "elements": "O O Si O O O O Si O O O Si O O O Si O Si Si O O O O O O O Si O Si Si O O O Si O O Si O Si O Si O O O O Si O O Si O Si O O O O Si O O Si O O Si Si O O Si Si O Si Si O O O O Hf O O O O O O O O O Hf Hf O Hf Hf O O Hf O Hf O O O Hf O Hf Hf O O O O O O Hf Hf O O O Hf Hf O O Hf O Hf O O Hf O O O Hf O O O O Hf Hf O Hf O O O Hf O O O O Hf Hf O O O In O O O Ti O In In O In Ti In O O O O O In", "tags": "100010011000011001001011001001101010111110011001111100111000010011110011221211122212221211122112112121212221221112121211222212211112221121112121111111111111111111111", "positions_angstrom": [[6.429, 8.89, 9.882], [10.329, 9.98, 5.452], [3.38, 1.358, 6.155], [6.757, 5.049, 8.349], [0.863, 9.396, 9.854], [6.169, 8.656, 5.651], [4.841, 9.188, 7.834], [4.66, 6.656, 11.085], [2.94, 3.747, 13.534], [3.032, 5.545, 5.226], [8.821, 7.913, 5.528], [7.364, 7.682, 6.195], [7.902, 3.769, 6.38], [8.334, 7.198, 10.303], [3.726, 2.02, 10.628], [0.332, 0.782, 6.27], [10.494, 8.426, 7.56], [3.392, 2.527, 9.098], [10.331, 9.633, 8.649], [9.469, 2.91, 8.376], [10.084, 3.15, 10.913], [4.723, 3.605, 8.976], [5.722, 5.605, 10.515], [4.338, 10.136, 10.356], [10.488, 4.592, 6.672], [1.016, 7.548, 5.261], [0.219, 3.275, 9.455], [3.54, 8.05, 5.889], [9.413, 3.357, 6.815], [4.191, 4.647, 13.064], [4.413, 8.13, 14.414], [0.295, 0.471, 7.873], [1.723, 2.595, 9.288], [10.304, 8.426, 5.93], [3.633, 5.679, 11.922], [1.853, 0.997, 5.834], [0.788, 8.94, 11.405], [4.728, 5.61, 14.314], [4.484, 0.83, 11.416], [8.052, 2.952, 12.636], [8.567, 1.389, 16.179], [9.912, 2.078, 5.948], [6.963, 6.157, 5.891], [6.882, 3.319, 10.4], [0.701, 4.812, 9.121], [3.625, 4.202, 5.993], [1.872, 6.428, 7.392], [2.308, 8.797, 11.95], [7.799, 8.341, 9.286], [4.104, 7.57, 9.861], [5.994, 4.365, 9.564], [9.78, 2.498, 16.29], [3.558, 1.579, 7.762], [3.666, 2.724, 5.303], [5.997, 1.306, 11.828], [4.889, 8.944, 9.435], [3.766, 0.479, 12.864], [4.324, 0.111, 5.688], [2.386, 6.914, 5.908], [5.187, 4.408, 6.36], [7.48, 7.823, 7.794], [9.084, 6.933, 11.724], [4.714, 9.126, 6.232], [2.556, 3.998, 7.216], [0.087, 7.468, 11.542], [9.441, 3.762, 12.286], [6.616, 2.816, 11.914], [10.436, 10.024, 12.251], [6.7, 4.818, 6.737], [1.29, 4.928, 7.628], [8.349, 7.797, 12.985], [8.818, 9.605, 9.202], [6.358, 5.799, 23.456], [1.108, 8.553, 21.695], [2.628, 3.369, 18.004], [1.1, 5.826, 21.504], [1.148, 4.798, 17.822], [4.368, 6.884, 17.352], [4.541, 9.631, 17.814], [4.612, 8.555, 21.683], [4.61, 0.58, 21.498], [6.358, 0.549, 23.451], [6.138, 7.068, 19.357], [2.855, 5.801, 23.45], [9.86, 9.673, 21.993], [8.106, 1.836, 23.088], [2.827, 4.573, 19.833], [8.107, 7.085, 23.085], [1.286, 0.668, 19.402], [8.637, 0.24, 17.517], [8.589, 0.484, 14.877], [4.608, 1.838, 23.082], [4.606, 3.304, 21.693], [4.66, 0.38, 19.394], [8.004, 5.034, 17.698], [9.858, 8.238, 23.52], [4.624, 4.157, 17.9], [7.961, 0.762, 19.382], [6.356, 8.24, 23.507], [4.566, 5.768, 19.284], [4.608, 7.09, 23.077], [9.867, 7.362, 19.622], [6.356, 2.99, 23.517], [0.845, 2.43, 18.798], [1.104, 3.301, 21.692], [9.855, 5.796, 23.456], [8.114, 8.55, 21.695], [9.873, 8.811, 18.032], [9.853, 4.42, 21.985], [9.854, 2.988, 23.513], [6.386, 4.617, 19.833], [3.168, 1.617, 18.865], [8.066, 6.222, 19.437], [2.854, 4.421, 21.985], [9.825, 10.198, 19.769], [2.861, 8.24, 23.506], [2.775, 8.535, 18.011], [9.861, 0.548, 23.464], [6.588, 3.408, 18.016], [2.88, 7.096, 19.445], [2.855, 2.989, 23.512], [2.861, 9.673, 21.982], [8.113, 0.574, 21.507], [4.609, 5.825, 21.5], [0.951, 7.432, 17.74], [1.106, 1.837, 23.084], [2.862, 0.549, 23.449], [6.031, 1.73, 18.976], [1.865, 0.203, 14.735], [6.466, 9.874, 19.83], [2.76, 9.221, 13.789], [6.358, 4.422, 21.987], [8.104, 3.297, 21.693], [1.105, 7.087, 23.084], [9.81, 4.828, 19.841], [8.118, 7.734, 17.964], [8.105, 5.824, 21.504], [1.028, 6.079, 19.384], [2.863, 9.792, 19.872], [8.303, 2.641, 19.034], [1.103, 0.578, 21.504], [1.192, 9.92, 17.879], [6.364, 9.673, 21.982], [6.438, 7.214, 13.82], [9.751, 8.394, 16.009], [2.311, 2.946, 16.083], [9.092, 5.349, 12.051], [8.321, 6.452, 15.994], [2.591, 8.294, 16.0], [6.747, 7.986, 15.686], [7.334, 5.62, 14.438], [3.834, 6.759, 15.515], [2.234, 5.909, 15.313], [6.127, 8.314, 17.609], [2.693, 1.876, 14.142], [7.198, 2.257, 16.505], [9.589, 9.456, 13.991], [0.898, 7.308, 15.668], [9.824, 3.643, 18.014], [5.488, 7.54, 12.127], [5.454, 3.72, 12.645], [0.933, 8.172, 14.11], [0.027, 3.491, 13.432], [10.236, 5.78, 15.678], [0.898, 4.163, 15.088]]}, "run_times": ["melt and quench of 2 cells with the learned potential PET-MAD, 64 runs (165 atoms): 2,012 to 5,506 s each on 4 vCPUs (AMD EPYC, Intel Xeon).", "r²SCAN relaxation, 127 runs (165 atoms): 102 to 1,129 s each on 16 vCPUs (AMD EPYC, Intel Xeon).", "HSE06 single point, 4 runs (165 atoms): 474 to 1,427 s each on 16 vCPUs (AMD EPYC, Intel Xeon)."]}